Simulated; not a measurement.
{"formula": "C11H8BrHgI2N3O", "space_group": "C2/m", "property": "electric field gradients and quadrupole couplings", "method": {"name": "r²SCAN+rVV10", "program": "dft", "known_error": "These runs use's own PAW data, which differ from the ground state's."}, "notes": ["The gradients are for atoms at rest. Vzz is the tensor's principal value of largest size. A coupling is the size of eQVzz/h, for the isotope's tabulated quadrupole moment Q (Stone, IAEA, INDC(NDS)-0833, 2021). A site's number counts its element's sites in the structure's order.", "Spin–orbit coupling is left out, which can move the gradients at and beside Hg and I. In our tests it moved some heavy elements' by next to nothing, and Bi's in Bi₂Se₃ by over half.", "We haven't compared a gradient at Hg with measurement, so the known error doesn't cover it.", "Our tests had no ²H, and no ¹⁴N in a molecule. Where water or a CH₃, NH₃ or NH₄ group turns, a measured coupling is an average, and can be far smaller.", "The remaining notes are on the crystal's structure and ground state.", "In a crystal of molecules, the gap in r²SCAN+rVV10 was typically 35 to 45% narrower than by G₀W₀ in our tests."], "caution": "Some of these results are doubtful; see the notes after them.", "structure": {"cell": {"a": 13.508, "b": 6.651, "c": 17.488, "beta": 102.15}, "sites": [["Hg", "4i", 0.158, 0, 0.4497], ["C", "4i", 0.1389, 0, 0.8618], ["C", "4i", 0.148, 0, 0.9424], ["C", "4i", 0.1977, 0, 0.2642], ["C", "4i", 0.1976, 0, 0.1207], ["C", "4i", 0.2234, 0, 0.8279], ["C", "4i", 0.245, 0, 0.9905], ["C", "4i", 0.2521, 0, 0.205], ["C", "4i", 0.3186, 0, 0.8771], ["C", "4i", 0.3308, 0, 0.9575], ["C", "4i", 0.3468, 0, 0.3552], ["C", "4i", 0.4003, 0, 0.2953], ["O", "4i", 0.1052, 0, 0.102], ["N", "4i", 0.2463, 0, 0.3392], ["N", "4i", 0.2636, 0, 0.0718], ["N", "4i", 0.3534, 0, 0.221], ["H", "4i", 0.0636, 0, 0.8248], ["H", "4i", 0.0814, 0, 0.9673], ["H", "4i", 0.1156, 0, 0.2512], ["H", "4i", 0.2156, 0, 0.7649], ["H", "4i", 0.3374, 0, 0.1002], ["H", "4i", 0.3855, 0, 0.4163], ["H", "4i", 0.4056, 0, 0.9951], ["H", "4i", 0.4824, 0, 0.3085], ["I", "4i", 0.0331, 0, 0.6273], ["I", "4i", 0.3165, 0, 0.5723], ["Br", "4i", 0.4368, 0, 0.8343]], "relaxed_in": "r²SCAN+rVV10", "starting_structure": "a measured one from the Crystallography Open Database"}, "values": {"sites": {"Hg": {"Vzz_1e21_V_per_m2": -37.4, "asymmetry": 0.81, "Vzz_axis": "towards a neighbouring I", "isotope": "201Hg", "quadrupole_coupling_size_MHz": 350, "highest_NQR_line_MHz": 193}, "C1": {"Vzz_1e21_V_per_m2": 3.45, "asymmetry": 0.08}, "C2": {"Vzz_1e21_V_per_m2": 2.87, "asymmetry": 0.42}, "C3": {"Vzz_1e21_V_per_m2": 3.35, "asymmetry": 0.75}, "C4": {"Vzz_1e21_V_per_m2": 3.1, "asymmetry": 0.58}, "C5": {"Vzz_1e21_V_per_m2": 2.24, "asymmetry": 0.29}, "C6": {"Vzz_1e21_V_per_m2": -3.12, "asymmetry": 0.28}, "C7": {"Vzz_1e21_V_per_m2": 2.82, "asymmetry": 0.49}, "C8": {"Vzz_1e21_V_per_m2": -3.66, "asymmetry": 0.5}, "C9": {"Vzz_1e21_V_per_m2": 1.93, "asymmetry": 0.08}, "C10": {"Vzz_1e21_V_per_m2": 3.46, "asymmetry": 0.6}, "C11": {"Vzz_1e21_V_per_m2": 3.48, "asymmetry": 0.46}, "O": {"Vzz_1e21_V_per_m2": -15.4, "asymmetry": 0.07, "isotope": "17O", "quadrupole_coupling_size_MHz": 9.52, "highest_NQR_line_MHz": 2.85}, "N1": {"Vzz_1e21_V_per_m2": -7.79, "asymmetry": 0.46, "isotope": "14N", "quadrupole_coupling_size_MHz": 3.85, "highest_NQR_line_MHz": 3.33}, "N2": {"Vzz_1e21_V_per_m2": -6.34, "asymmetry": 0.39, "isotope": "14N", "quadrupole_coupling_size_MHz": 3.13, "highest_NQR_line_MHz": 2.65}, "N3": {"Vzz_1e21_V_per_m2": -10.3, "asymmetry": 0.47, "isotope": "14N", "quadrupole_coupling_size_MHz": 5.07, "highest_NQR_line_MHz": 4.4}, "H1": {"Vzz_1e21_V_per_m2": 2.77, "asymmetry": 0.05, "isotope": "2H", "quadrupole_coupling_size_MHz": 0.192, "highest_NQR_line_MHz": 0.146}, "H2": {"Vzz_1e21_V_per_m2": 2.74, "asymmetry": 0.05, "isotope": "2H", "quadrupole_coupling_size_MHz": 0.189, "highest_NQR_line_MHz": 0.144}, "H3": {"Vzz_1e21_V_per_m2": 2.67, "asymmetry": 0.06, "isotope": "2H", "quadrupole_coupling_size_MHz": 0.184, "highest_NQR_line_MHz": 0.141}, "H4": {"Vzz_1e21_V_per_m2": 2.79, "asymmetry": 0.08, "isotope": "2H", "quadrupole_coupling_size_MHz": 0.193, "highest_NQR_line_MHz": 0.148}, "H5": {"Vzz_1e21_V_per_m2": 3.21, "asymmetry": 0.2, "isotope": "2H", "quadrupole_coupling_size_MHz": 0.222, "highest_NQR_line_MHz": 0.178}, "H6": {"Vzz_1e21_V_per_m2": 2.63, "asymmetry": 0.08, "isotope": "2H", "quadrupole_coupling_size_MHz": 0.182, "highest_NQR_line_MHz": 0.14}, "H7": {"Vzz_1e21_V_per_m2": 2.75, "asymmetry": 0.11, "isotope": "2H", "quadrupole_coupling_size_MHz": 0.19, "highest_NQR_line_MHz": 0.148}, "H8": {"Vzz_1e21_V_per_m2": 2.69, "asymmetry": 0.08, "isotope": "2H", "quadrupole_coupling_size_MHz": 0.186, "highest_NQR_line_MHz": 0.143}, "I1": {"Vzz_1e21_V_per_m2": 69.6, "asymmetry": 0.01, "isotope": "127I", "quadrupole_coupling_size_MHz": 1157, "highest_NQR_line_MHz": 347}, "I2": {"Vzz_1e21_V_per_m2": 56.8, "asymmetry": 0.38, "isotope": "127I", "quadrupole_coupling_size_MHz": 945, "highest_NQR_line_MHz": 276}, "Br": {"Vzz_1e21_V_per_m2": 73.2, "asymmetry": 0.03, "isotope": "79Br", "quadrupole_coupling_size_MHz": 546, "highest_NQR_line_MHz": 273}}}, "ground_state": {"method": "r²SCAN+rVV10", "program": "dft", "energy_above_hull_meV_per_atom": 264, "magnetic_order": "none"}, "notes_on_the_results": {"notes": ["Where the asymmetry is near 1, Vzz's sign and axis say little."]}, "run_times": {"this_property": ["r²SCAN+rVV10 single point with electric field gradients (54 atoms, 60 k-points): 90 s on 4 vCPUs (Intel Xeon)."]}}